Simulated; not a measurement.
{"formula": "BaScTe3", "space_group": "Pnma", "property": "Bader charges", "method": {"name": "r²SCAN+rVV10, with Bader's analysis of the density", "program": "our DFT code", "known_error": "In our tests on over 100 crystals, our DFT code's and VASP's mean charges of an element differed by 0.01 e in the median, and by about 0.3 e at most, in perchlorates, where our DFT code's match a calculation with all the electrons."}, "notes": ["Sites are numbered by element in the order of the structure's list, and are given only where an element's atoms differ by 0.05 e or more.", "A Bader charge is not an oxidation state: in a salt it's usually smaller, and in an alloy it also counts how the atoms share the space.", "Our own script averages the atoms' charges, and gives any maximum of the density on a bond between two like atoms of a non-metal or metalloid to those atoms.", "Electrons between the atoms, as in an electride, count as an atom's unless the density has a maximum there.", "The values leave out spin–orbit coupling."], "structure": {"cell": {"a": 9.428, "b": 4.368, "c": 16.062}, "sites": [["Ba", "4c", 0.0769, 0.25, 0.1747], ["Sc", "4c", 0.3391, 0.25, 0.9452], ["Te", "4c", 0.2055, 0.25, 0.7863], ["Te", "4c", 0.3375, 0.25, 0.5087], ["Te", "4c", 0.4724, 0.25, 0.1077]], "relaxed_in": "r²SCAN+rVV10", "starting_structure": "a calculated one from the Alexandria database"}, "values": {"mean_charges_e": {"Ba": 1.38, "Sc": 1.67, "Te": -1.02}, "charges_of_unlike_sites_e": {"Te1": -1.07, "Te2": -0.99, "Te3": -0.99}, "mean_basin_volumes_Å3": {"Ba": 27.4, "Sc": 11.8, "Te": 42.1}}, "ground_state": {"method": "r²SCAN+rVV10", "program": "our DFT code", "energy_above_hull_meV_per_atom": 81, "magnetic_order": "none"}, "run_times": {"this_property": ["Our DFT code, r²SCAN+rVV10 single point with Bader charges (20 atoms, 162 k-points): 66 s on 16 vCPUs (Intel Xeon)."]}}